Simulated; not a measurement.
{"formula": "Mg5AgIn", "space_group": "P4/mmm", "property": "relaxed structure and formation energy", "method": {"name": "r²SCAN", "program": "dft", "known_error": "On alloys and other crystals with few anions or none in our tests, it missed measured formation enthalpies by 0.05 eV per atom and volumes by 1.5% on average. Its competing phases and elements may have used any of our builds. Put on one zero, their energies agreed within 0.13 meV per atom in nine of ten, but about one magnetic run in fifty ended in another state."}, "notes": ["A learned potential took the relaxation's first steps, and DFT finished it. No distortion of lower symmetry was looked for, except any that an order of spins or orbitals brings, so the crystal may be unstable against one.", "The hull is built from a list of measured and predicted phases of these elements, in the same method. Most of those were relaxed by a learned potential and then loosely by DFT, which in a few left the potential's cell as it was.", "In our tests the cohesive energies of 22 transition metals missed by 0.4 eV per atom on average, and a compound carries its elements' errors in proportion.", "The states at the Fermi level are averaged over about 0.1 eV.", "A label such as Mg1 counts that element's sites, in the structure's order.", "The formation energy is relative to hcp Mg, fcc Ag and tetragonal In.", "Our list of phases has no other structure of this formula, so none was compared."], "structure": {"cell": {"a": 4.569, "c": 7.527}, "sites": [["Mg", "1a", 0, 0, 0], ["Mg", "4i", 0, 0.5, 0.2874], ["Ag", "1d", 0.5, 0.5, 0.5], ["In", "1c", 0.5, 0.5, 0]], "relaxed_in": "r²SCAN", "before_relaxation": {"source": "a calculated one from the Alexandria database", "space_group": "P4/mmm", "cell": {"a": 4.576, "c": 7.687}, "sites": [["Mg", "1a", 0, 0, 0], ["Mg", "4i", 0, 0.5, 0.2913], ["Ag", "1d", 0.5, 0.5, 0.5], ["In", "1c", 0.5, 0.5, 0]]}}, "values": {"formation_energy_eV_per_atom": -0.06, "energy_above_hull_meV_per_atom": 73, "cohesive_energy_eV_per_atom": 2.03, "band_gap_eV": 0.0, "states_at_fermi_level_per_eV_per_atom": 0.34, "unenhanced_sommerfeld_coefficient_mJ_per_K2_per_mol_of_atoms": 0.81, "density_g_per_cm3": 3.64, "volume_Å3_per_atom": 22.45, "magnetic_order": "none", "dimensions_of_bonding": 3, "is_polar": false, "nearest_neighbours_Å": {"Mg–Ag": 2.79, "Mg–In": 3.15, "Mg–Mg": 3.15}, "neighbours": {"Mg1": "8 Mg at 3.15 Å and 4 In at 3.23 Å [cuboctahedron]", "Mg2": "2 Ag at 2.79 Å (110° apart), 7 Mg (2 at 3.15, 1 at 3.20 and 4 at 3.23 Å) and 2 In at 3.15 Å", "Ag": "8 Mg at 2.79 Å [cube]", "In": "12 Mg (8 at 3.15 and 4 at 3.23 Å) [cuboctahedron]"}, "shortest_distances_of_other_pairs_Å": {"Ag–In": 3.76}, "lowest_mixture_of_other_formulas": [{"formula": "Mg6AgIn2", "space_group": "P-62m", "share_of_atoms": 0.593, "formation_energy_eV_per_atom": -0.145, "structure_is_from": "Alexandria"}, {"formula": "Mg26Ag7", "space_group": "Fm-3", "share_of_atoms": 0.363, "formation_energy_eV_per_atom": -0.117, "structure_is_from": "the Materials Project"}, {"formula": "Mg3In", "space_group": "Pm-3m", "share_of_atoms": 0.044, "formation_energy_eV_per_atom": -0.111, "structure_is_from": "the Materials Project"}], "energy_above_that_mixture_meV_per_atom": 73}, "notes_on_the_results": {"notes": ["No moments survive from a start with parallel spins."]}, "run_times": {"relaxation_and_ground_state": ["The learned potential PET-MAD, first guess at the structure, which DFT may not use (7 atoms): 9 s on 4 vCPUs (AMD EPYC).", "r²SCAN single point, 4 runs (7 atoms): from 9 s (75 k-points, spin-polarised) to 18 s (576 k-points) on 4 vCPUs, summing to 49 s.", "r²SCAN relaxation (7 atoms, 256 k-points, 4 steps): 20 s on 4 vCPUs (Intel Xeon).", "r²SCAN single point with band energies (7 atoms, 294 k-points, bands at 129 k-points): 13 s on 4 vCPUs (Intel Xeon).", "Together these used 6.1 vCPU-minutes."]}}